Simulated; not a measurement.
{"formula": "VPd6Au2", "space_group": "P-62m", "property": "a calculation that gave no result", "of": {"calculation": "a Mössbauer calculation", "settings": {"element": "Au"}}, "method": {"name": "a Mössbauer calculation, for the crystal as relaxed in r²SCAN", "program": "dft"}, "caution": "The crystal's structure or ground state is in some doubt; see the notes after the results.", "structure": {"cell": {"a": 7.598, "c": 2.784}, "sites": [["V", "1a", 0, 0, 0], ["Pd", "3f", 0.3435, 0, 0], ["Pd", "3g", 0.7155, 0, 0.5], ["Au", "2d", "1/3", "2/3", 0.5]], "relaxed_in": "r²SCAN", "starting_structure": "a calculated one from the Alexandria database"}, "ground_state": {"method": "r²SCAN", "program": "dft", "energy_above_hull_meV_per_atom": 13, "magnetic_order": "antiferromagnetic"}, "notes_on_the_results": {"notes": ["The electrons settled in another state when they were calculated again.", "The remaining notes are on the crystal's structure and ground state.", "Only some starts reach its moments, and DFT often gives such a metal moments that the real one lacks, so this one's may not be real."]}, "run_times": {"this_calculation": ["r²SCAN single point with electric field gradients, 3 runs (18 atoms, 972 k-points, spin-polarised, 800 eV cutoff): 4.2 to 5.7 min each on 16 vCPUs (AMD EPYC), summing to 14 min."]}}